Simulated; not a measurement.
{"reaction": "SnCl3(NHEt) → SnCl3 + NHEt", "what": "Loss of NHEt from trichloro(ethylamido)tin as a radical, in the gas", "ligands": {"NHEt": "ethylamido"}, "about": "Each species is calculated as one uncharged molecule in vacuum, in its lowest form found, whatever its form in a real solid, liquid or vapour. Molecules are chosen to fill series, and some have never been made.", "series": ["Loss of NHEt from MCl3(NHEt) as a radical, in the gas", "Loss of X from SnCl3X as a radical, in the gas"], "method": {"program": "The DFT code, in Gaussian basis sets, with all electrons and scalar relativity (X2C).", "structures": "Shapes, conformers and spins were searched with the learned potential OrbMol-v2. The lowest few of each spin were then relaxed in PBE0-D3(BJ), which also gave the harmonic vibrations. That used x2c-TZVPPall on C and H, and the energies' basis on other atoms.", "energies": "Single points on those structures, each with a search for lower electronic states, in x2c-TZVPPall (quadruple zeta from K on) with added diffuse functions, and with no counterpoise correction. Open shells are unrestricted, and so is a singlet where that lowers it. Each species has the spin that is lowest in ωB97M-V, which is the main method. ωB97M(2) is a double hybrid.", "CCSD(T)": "On restricted Hartree–Fock orbitals, in x2c-TZVPPall, plus MP2's change on going to x2c-QZVPPall with added diffuse functions. Hf to Hg instead have cc-pwCVTZ-PP and cc-pwCVQZ-PP, with core potentials. The valence is correlated, with any shells just under it, and the rest is frozen. It isn't extrapolated to a complete basis.", "thermal_terms": "An ideal gas at 1 bar, of rigid rotors with PBE0-D3(BJ)'s unscaled harmonic vibrations. The entropy of modes under about 100 cm⁻¹ is damped by Grimme's formula. Only one conformer counts, so entropies and free energies of floppy molecules are rough. All the methods share these terms, and the spin–orbit shift.", "charges_and_bond_orders": "Intrinsic charges and spin populations come from the DFT code's own form of intrinsic atomic orbitals, and bond orders are Wiberg–Mayer indices in similar orbitals.", "spin_orbit_coupling": "Its shift is that of self-consistent two-component PBE0, in a triple-zeta basis with spin–orbit core potentials on heavy atoms. A light degenerate radical has its first-order lowering instead, and a free F, Cl or Br atom has its hydride's shift plus that lowering (an atom's from the DFT code's built-in PBE atom)."}, "check_against_measurements": "This reaction counts as unchecked, as the check had too few cases like it. On 36 measured main-group bond enthalpies (nearly all to H, halogens or alkyls, and none of them to Ga or In), ωB97M-V is off by a mean of 10 kJ/mol (3.1%), and passes the marks that were set beforehand.", "check_of_the_search": "Of 139 random reactions that were searched again, with 2.5 times the effort and other random starts, 0 of 263 species and 2 of 32 saddles came out over 4 kJ/mol lower. The largest fall in a barrier was 41 kJ/mol (13%). The reaction enthalpies moved by a mean of 0.1 kJ/mol (0.04%). That leaves out 1 whose repeat hadn't ended.", "products_less_reactants": {"enthalpy_at_298_K_kJ_per_mol": {"ωB97M-V": 271.7, "PBE0-D3(BJ)": 257.0, "r²SCAN-D4": 244.1, "ωB97M(2)": 283.3, "CCSD(T)": 281.4}, "agreement": "The 5 values agree on its sign. They span 39 kJ/mol, or 14% of ωB97M-V's.", "its_parts_kJ_per_mol": {"ωB97M-V electronic energy": 284.5, "spin–orbit shift": -0.1, "PBE0-D3(BJ) zero-point energy": -13.9, "heating to 298 K": 1.3}, "PBE0-D3(BJ)_entropy_at_298_K_J_per_mol_K": 180, "ωB97M-V_Gibbs_energy_at_1_bar_kJ_per_mol": {"298 K": 218, "500 K": 180, "700 K": 142}, "D3(BJ)_dispersion's_part_of_PBE0's_value_kJ_per_mol": 15.1}, "the_broken_bond_in_PBE0-D3(BJ)": {"ligand": "NHEt", "distances_Å": {"Sn–N": 1.998}, "bond_order": 0.86, "relaxed_force_constant_N_per_m": 272, "ligand's_intrinsic_charge_e": -0.27, "ligand's_Bader_charge_e": -0.42, "electronic_energy_to_part_the_unrelaxed_fragments_kJ_per_mol": 275, "their_relaxation_afterwards_kJ_per_mol": {"the rest": -1, "the ligand": -6}}, "ceilings_on_the_rate": {"method": "A rough ceiling, as no path was searched: the equilibrium constant, times the rate at which the two products would rejoin if every collision of hard spheres 5 Å across did so, and at most kT/h. A barrier to rejoining, a change of spin or the need to line up makes the real rate lower, perhaps by powers of ten. It's the forward rate alone, in the high-pressure limit, so a small molecule at a reactor's pressure can be far slower, and a surface far faster. The rates aren't checked against measurements, and an error of 10 kJ/mol changes one 8-fold at 300 °C. The methods share their entropies, whose error can be tenfold too, and isn't in the spread.", "200 °C": {"log10_of_the_rate_per_s": {"ωB97M-V": -10.6, "PBE0-D3(BJ)": -9.0, "r²SCAN-D4": -7.6, "ωB97M(2)": -11.9, "CCSD(T)": -11.7}, "spread_across_methods_in_powers_of_ten": 4.3, "in_ωB97M-V": {"set_by": "the products' parting", "ΔH_kJ_per_mol": 270, "log10_of_the_prefactor_of_exp(−ΔH/RT)_per_s": 19.2}}, "300 °C": {"log10_of_the_rate_per_s": {"ωB97M-V": -5.4, "PBE0-D3(BJ)": -4.0, "r²SCAN-D4": -2.8, "ωB97M(2)": -6.4, "CCSD(T)": -6.2}, "spread_across_methods_in_powers_of_ten": 3.6, "in_ωB97M-V": {"set_by": "the products' parting", "ΔH_kJ_per_mol": 269, "log10_of_the_prefactor_of_exp(−ΔH/RT)_per_s": 19.2}}, "400 °C": {"log10_of_the_rate_per_s": {"ωB97M-V": -1.7, "PBE0-D3(BJ)": -0.5, "r²SCAN-D4": 0.5, "ωB97M(2)": -2.6, "CCSD(T)": -2.4}, "spread_across_methods_in_powers_of_ten": 3.0, "in_ωB97M-V": {"set_by": "the products' parting", "ΔH_kJ_per_mol": 268, "log10_of_the_prefactor_of_exp(−ΔH/RT)_per_s": 19.1}}}, "species": [{"species": "SnCl3(NHEt)", "name": "trichloro(ethylamido)tin", "formula": "C2H6Cl3NSn", "spin": "singlet", "starts_relaxed": {"by the learned potential": 24, "by DFT, until clearly higher": 3}, "in_PBE0-D3(BJ)": {"bonds_to_the_centre": [{"ligand": "Cl", "count": 2, "distances_Å": {"Sn–Cl": 2.305}, "bond_order": 0.84, "relaxed_force_constant_N_per_m": 237, "ligand's_intrinsic_charge_e": -0.35}, {"ligand": "Cl", "count": 1, "distances_Å": {"Sn–Cl": 2.317}, "bond_order": 0.8, "relaxed_force_constant_N_per_m": 222, "ligand's_intrinsic_charge_e": -0.37}, {"ligand": "NHEt", "count": 1, "distances_Å": {"Sn–N": 1.998}, "bond_order": 0.86, "relaxed_force_constant_N_per_m": 272, "ligand's_intrinsic_charge_e": -0.27}], "angles_degrees": {"Cl–Sn–Cl": [106, 108, 109], "Cl–Sn–N": [107, 112, 114]}, "centre's_charge_e": {"intrinsic": 1.35, "Bader": 2.08}, "dipole_moment_D": 3.12, "highest_filled_level_eV": -7.69, "orbital_gap_eV": 5.4, "zero_point_energy_kJ_per_mol": 226.4, "entropy_at_298_K_J_per_mol_K": 444, "strongest_harmonic_infrared_bands_[cm⁻¹,km/mol]": [[388, 122], [432, 34], [499, 60], [1120, 35], [3009, 50]], "atoms_Å": "Sn 0.000 0.000 0.000; Cl -2.050 -0.427 -0.964; Cl -0.235 1.687 1.571; Cl 0.643 -1.879 1.161; C 3.247 0.663 -0.039; C 2.446 1.267 -1.170; N 1.271 0.453 -1.474; H 4.158 1.235 0.137; H 2.684 0.674 0.901; H 3.517 -0.370 -0.261; H 2.190 2.305 -0.926; H 3.060 1.295 -2.076; H 0.758 0.803 -2.274"}}, {"species": "SnCl3", "name": "tin trichloride", "formula": "Cl3Sn", "spin": "doublet", "⟨S²⟩_in_ωB97M-V": 0.755, "starts_relaxed": {"by the learned potential": 16, "by DFT, until clearly higher": 3}, "in_PBE0-D3(BJ)": {"bonds_to_the_centre": [{"ligand": "Cl", "count": 3, "distances_Å": {"Sn–Cl": 2.331}, "bond_order": 0.89, "relaxed_force_constant_N_per_m": 207, "ligand's_intrinsic_charge_e": -0.33}], "angles_degrees": {"Cl–Sn–Cl": [108]}, "centre's_charge_e": {"intrinsic": 1.0, "Bader": 1.58}, "centre's_intrinsic_spin_population": 0.59, "dipole_moment_D": 1.97, "highest_filled_level_eV": -7.72, "orbital_gap_eV": 2.65, "zero_point_energy_kJ_per_mol": 8.3, "entropy_at_298_K_J_per_mol_K": 348, "strongest_harmonic_infrared_bands_[cm⁻¹,km/mol]": [[118, 6], [345, 10], [366, 146]], "atoms_Å": "Sn 0.000 0.000 0.000; Cl -1.473 1.237 1.317; Cl 0.089 1.012 -2.099; Cl 2.119 0.175 0.958"}}, {"species": "NHEt", "name": "ethylaminyl radical", "formula": "C2H6N", "smiles": "CC[NH]", "spin": "doublet", "⟨S²⟩_in_ωB97M-V": 0.754}], "run_times": ["search over shapes, conformers and spins, with the learned potential OrbMol-v2, 3 runs (4 to 13 atoms): 15 to 62 s each on 4 vCPUs (AMD EPYC, Intel Xeon).", "PBE0-D3(BJ) relaxations and vibrations, in the DFT code (13 atoms): 386 s on 8 vCPUs (AMD EPYC).", "single points in four functionals, with PBE0's charges and bond orders, in the DFT code (13 atoms): 131 s on 8 vCPUs (AMD EPYC).", "PBE0-D3(BJ) relaxations and vibrations, in the DFT code, 2 runs (4 to 9 atoms): 27 to 277 s each on 4 vCPUs (AMD EPYC).", "single points in four functionals, with PBE0's charges and bond orders, in the DFT code, 2 runs (4 to 9 atoms): 35 to 46 s each on 4 vCPUs (AMD EPYC).", "PBE0 single points without and with spin–orbit coupling, in the DFT code, 3 runs (4 to 13 atoms): 22 to 43 s each on 4 vCPUs (AMD EPYC).", "CCSD(T) in a triple-zeta basis, and MP2 in a quadruple-zeta one, in the DFT code (13 atoms): 162 s on 16 vCPUs (AMD EPYC).", "CCSD(T) in a triple-zeta basis, and MP2 in a quadruple-zeta one, in the DFT code, 2 runs (4 to 9 atoms): 43 to 57 s each on 8 vCPUs (AMD EPYC).", "PBE0-D3(BJ) single points of the two unrelaxed fragments, in the DFT code (4 atoms): 11 s on 4 vCPUs (AMD EPYC)."]}